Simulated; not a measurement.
{"formula": "BiMn2ScO6", "space_group": "R3", "property": "effective masses", "method": {"name": "r²SCAN+U without spin–orbit coupling or phonons, as the bare bands' conductivity masses, averaged over each edge's carriers at 300 K", "program": "The DFT code and BoltzTraP2 26.3.1", "known_error": "We have no test on magnets, whose masses depend strongly on the functional and the U."}, "notes": ["A carrier's mass is the harmonic mean over directions.", "The distance to the next band is the least at one k-point, among the states within 0.1 eV of the edge.", "A density-of-states mass is that of one band with both spins which would hold as many carriers.", "Spin–orbit coupling on its heavy atoms can change the masses markedly.", "The moments are held in their order, which a real crystal may have lost at 300 K. Another order, even of nearly the same energy, can halve or double a heavy mass.", "These masses can depend strongly on the U, and with the same U two codes differed by a quarter in one of our tests. Real carriers in such a crystal may hop as small polarons, which are left out.", "Coordinates of k are in the reciprocal axes of the conventional cell.", "The remaining notes are on the crystal's structure and ground state.", "In our tests on oxides of divalent Mn or Ni, the gap in r²SCAN with a U was mostly too narrow, by up to 1.8 eV.", "r²SCAN+U can choose the wrong magnetic order, or give one to a crystal that really has none."], "caution": "Some of these results are doubtful; see the notes after them.", "values": {"electron_mass_mₑ": 1.5, "electron_masses_by_direction_mₑ": {"in the ab plane": 1.5, "along c": 1.6}, "electron_density_of_states_mass_mₑ": 2.1, "effective_density_of_conduction_states_at_300_K_per_cm3": 7.7e+19, "conduction_bottom_at": "zone-boundary point k = (0, 0.5, 1)", "distance_to_the_next_conduction_band_of_its_spin_eV": 0.92, "distance_to_the_conduction_bottom_of_the_other_spin_eV": 1.56, "hole_mass_mₑ": 0.89, "hole_masses_by_direction_mₑ": {"in the ab plane": 0.83, "along c": 1.0}, "hole_density_of_states_mass_mₑ": 1.8, "effective_density_of_valence_states_at_300_K_per_cm3": 5.9e+19, "valence_top_at": "zone-boundary point k = (0.5, 0, 0.5)", "distance_to_the_next_valence_band_of_its_spin_eV": 0.25, "distance_to_the_valence_top_of_the_other_spin_eV": 0.93}, "structure": {"cell": {"a": 5.363, "c": 14.109}, "sites": [["Bi", "3a", 0, 0, 0], ["Mn", "3a", 0, 0, 0.2163], ["Mn", "3a", 0, 0, 0.7285], ["Sc", "3a", 0, 0, 0.5163], ["O", "9b", 0.0516, 0.6829, 0.7958], ["O", "9b", 0.0907, 0.3383, 0.2873]], "relaxed_in": "r²SCAN+U (U = 1.7 eV on Mn)", "starting_structure": "a calculated one from the Alexandria database"}, "ground_state": {"method": "r²SCAN+U", "program": "dft", "energy_above_hull_meV_per_atom": 74, "magnetic_order": "ferromagnetic"}, "notes_on_the_results": {"notes": ["The gap of these bands, 0.64 eV, is well under HSE06's, 1.35, but HSE06 can overstate the gaps of such compounds, so either may be the nearer."]}, "run_times": {"this_property": ["r²SCAN+U single point with band energies, 5 runs (10 atoms, 7×7×7 k-mesh, spin-polarised): from 13 s (bands at 78 k-points) to 35 s (bands at 292 k-points) on 16 vCPUs, summing to 1.9 min.", "BoltzTraP2, band interpolation and Boltzmann transport (10 atoms, 4 bands, 594 irreducible k-points): 7 s on 4 vCPUs (AMD EPYC).", "Together these used 30 vCPU-minutes."]}}